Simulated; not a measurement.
{"material": "amorphous C₅₀Si₂₆H₂₄ at 2.447 g/cm³", "family": "covalent amorphous films", "design": {"base": "C", "second": "H", "second_percent": 24, "third": "Si", "third_percent": 26, "fourth": null, "fourth_percent": 0, "packing": 98}, "nominal_atomic_percent": {"C": 50.0, "H": 24.0, "Si": 26.0}, "method": "One cell of this glass, which learned potentials quenched from the melt and DFT then relaxed. One cell's values scatter about the glass's. Springs hindered gas molecules from forming while it was hot, and where there is Si they also hinder any O from bonding to C or H. The density is an input. So fast a quench leaves far more dangling bonds than a real film has, and the composition may really crystallise or unmix. VASP then calculated the cells in r²SCAN+rVV10 at one k-point, without spin. A cell counts as relaxed if no force is over 0.15 eV/Å. A learned potential proposes how the ions follow a strain or a field, and directions in which it slides are pinned. That can leave one cell's modulus a fifth too high. The moduli are Voigt's averages, an upper bound. Neighbours are counted within 0.4 Å of the sum of their covalent radii but not across four-membered rings, and their means are over the atoms other than hydrogen. The mean bond length averages each kind of bond's median, and leaves out bonds to hydrogen. The formation energy is from the elements' crystals and molecules, whose runs had their own cutoff and k-meshes, with no correction. The electrons' responses are plain r²SCAN's. The spectrum is of independent electrons on a finer mesh, with the empty bands raised by HSE06's shift. The index is at 633 nm, from ε∞ in a finite field, with that spectrum's dispersion. A defect's absorption can pull a cell's index below √ε∞.", "check_against_measurements": {"summary": "Against measurements on deposited films, at their measured densities, this method's mean error, and its root-mean-square error in a change, were: Young's modulus 15% high and 31% (9 cases, and 4 with no value); index 31% high and 76% (10 cases, and 7 with no value); dielectric constant κ 4% low and 23% (13 cases, and 1 with no value). Over amorphous materials of all sorts, they were 1% high and 2% for 50 bond lengths, and 1% high and 13% for 53 coordination numbers. The index did no better than predicting no change. No formation energy or thermal conductivity was compared.", "properties": {"Young's modulus": {"bar": "missed, with an error in a change of 31%, against a bar of 22% and 143% for predicting no change", "least_change_taken_as_resolved": "37%"}, "dielectric constant κ": {"bar": "missed, with an error in a change of 23%, against a bar of 15% and 40% for predicting no change", "least_change_taken_as_resolved": "27%"}, "mean bond length": {"bar": "missed, with an error in a change of 2.7% among films, against a bar of 2% and 22% for predicting no change", "least_change_taken_as_resolved": "4%"}, "mean coordination number": {"bar": "missed, with an error in a change of 13% (15% among films), against a bar of 10% and 69% for predicting no change", "least_change_taken_as_resolved": "17%"}}, "failed": {"refractive index": "an error in a change of 76%, against a bar of 3.5% and 18% for predicting no change"}}, "atoms_in_the_cell": {"C": 58, "H": 28, "Si": 30}, "density_g_per_cm3": 2.447, "youngs_modulus_gpa": 193.588, "mean_coordination": 3.727, "mean_bond_length_angstrom": 1.79, "formation_energy_ev_per_atom": 0.213, "pressure_gpa": 5.591, "bulk_modulus_gpa": 127.634, "shear_modulus_gpa": 77.608, "failures": [], "structure_from_the_learned_potential": {"cubic_cell_side_angstrom": 10.208, "positions_angstrom": {"C": [[0.642, 0.399, 2.605], [5.506, 3.283, 7.692], [5.223, 7.58, 1.171], [8.116, 2.09, 7.108], [9.014, 5.506, 1.218], [2.923, 5.277, 6.099], [3.248, 3.615, 0.795], [4.78, 3.14, 2.778], [0.666, 3.687, 2.125], [5.608, 6.571, 2.209], [7.735, 6.159, 0.855], [6.66, 9.598, 1.67], [4.636, 9.366, 9.277], [3.475, 3.655, 2.245], [0.177, 6.726, 7.516], [6.068, 9.816, 3.059], [5.998, 2.37, 4.874], [0.975, 4.518, 0.974], [9.653, 3.819, 2.81], [6.998, 6.135, 2.147], [5.748, 8.731, 6.653], [5.535, 6.138, 5.259], [6.359, 8.527, 0.907], [6.979, 2.078, 2.18], [10.164, 5.378, 0.481], [5.721, 4.785, 8.013], [4.118, 2.902, 10.14], [0.142, 1.274, 8.833], [8.437, 7.458, 5.269], [2.208, 4.407, 0.273], [2.061, 9.289, 7.514], [7.667, 5.464, 3.137], [0.62, 3.683, 7.067], [6.24, 1.564, 9.83], [8.303, 3.898, 8.996], [2.831, 0.482, 1.268], [5.725, 2.557, 1.821], [5.298, 2.365, 0.417], [8.831, 4.898, 2.488], [9.141, 8.837, 0.174], [2.077, 0.911, 2.534], [9.126, 9.56, 7.381], [8.551, 0.744, 4.529], [1.059, 1.356, 9.966], [7.44, 7.255, 8.193], [9.32, 7.74, 4.292], [3.706, 1.254, 7.286], [2.594, 5.211, 9.253], [0.277, 8.208, 0.106], [6.276, 10.164, 6.837], [6.164, 7.643, 7.421], [2.257, 0.742, 10.104], [2.241, 6.672, 9.301], [8.106, 4.967, 6.246], [3.338, 6.74, 6.532], [0.387, 8.433, 4.483], [1.082, 0.896, 5.689], [5.028, 3.237, 4.15]], "H": [[8.938, 9.175, 1.19], [3.579, 10.016, 5.053], [3.866, 0.816, 1.332], [10.153, 1.069, 2.098], [5.372, 6.937, 3.195], [2.891, 9.592, 1.351], [2.651, 0.449, 3.345], [0.6, 7.88, 1.101], [1.11, 8.184, 3.704], [4.318, 8.097, 1.495], [3.685, 5.134, 9.237], [1.055, 8.897, 9.98], [6.253, 8.927, 3.67], [4.983, 9.954, 3.005], [7.184, 5.439, 0.219], [9.095, 7.459, 3.263], [5.46, 4.913, 9.08], [5.011, 5.656, 2.077], [4.548, 9.487, 0.135], [4.964, 7.062, 0.242], [2.831, 6.499, 2.105], [0.823, 8.208, 5.453], [4.591, 8.31, 9.045], [8.433, 4.002, 10.061], [0.668, 1.882, 0.62], [4.0, 8.266, 4.139], [2.745, 7.208, 10.103], [0.572, 9.663, 2.065]], "Si": [[2.949, 5.341, 3.014], [9.177, 2.668, 4.229], [0.921, 2.716, 5.382], [0.048, 0.078, 4.329], [8.042, 0.428, 6.371], [2.714, 0.241, 6.164], [7.487, 0.92, 0.84], [5.344, 1.659, 6.511], [8.826, 0.035, 9.223], [7.652, 7.78, 10.03], [0.434, 6.624, 9.405], [5.073, 6.188, 7.069], [1.98, 2.743, 3.016], [6.235, 10.187, 8.807], [3.836, 2.784, 8.281], [1.524, 5.085, 4.78], [2.295, 4.265, 7.605], [7.537, 5.304, 7.977], [10.004, 5.229, 6.385], [9.558, 2.795, 8.073], [8.894, 7.796, 7.074], [6.929, 1.136, 3.729], [7.633, 3.236, 5.719], [2.031, 7.469, 7.609], [4.552, 7.759, 5.405], [4.293, 4.847, 4.805], [7.335, 6.012, 4.915], [7.007, 2.631, 8.531], [0.537, 0.148, 7.37], [3.185, 0.027, 8.636]]}}, "structure_relaxed_by_dft": {"cubic_cell_side_angstrom": 10.208, "positions_angstrom": {"C": [[0.627, 0.339, 2.59], [5.504, 3.289, 7.698], [5.205, 7.609, 1.235], [8.126, 2.092, 7.117], [8.982, 5.506, 1.222], [2.91, 5.282, 6.089], [3.231, 3.633, 0.799], [4.748, 3.126, 2.808], [0.609, 3.667, 2.069], [5.557, 6.524, 2.209], [7.7, 6.154, 0.869], [6.674, 9.623, 1.709], [4.684, 9.377, 9.27], [3.433, 3.65, 2.276], [0.169, 6.726, 7.51], [6.035, 9.846, 3.083], [6.04, 2.42, 4.895], [0.935, 4.514, 0.945], [9.608, 3.78, 2.775], [6.956, 6.104, 2.157], [5.77, 8.76, 6.637], [5.537, 6.149, 5.256], [6.364, 8.534, 0.972], [6.934, 2.056, 2.189], [10.134, 5.388, 0.468], [5.725, 4.802, 8.009], [4.12, 2.937, 10.143], [0.153, 1.272, 8.819], [8.432, 7.471, 5.257], [2.189, 4.385, 0.249], [2.084, 9.285, 7.503], [7.63, 5.439, 3.148], [0.624, 3.676, 7.048], [6.252, 1.584, 9.846], [8.321, 3.914, 8.985], [2.834, 0.444, 1.256], [5.687, 2.544, 1.838], [5.28, 2.378, 0.425], [8.8, 4.883, 2.478], [9.158, 8.826, 0.193], [2.058, 0.861, 2.512], [9.156, 9.57, 7.364], [8.573, 0.756, 4.523], [1.066, 1.324, 9.96], [7.45, 7.276, 8.216], [9.346, 7.724, 4.292], [3.712, 1.268, 7.29], [2.58, 5.194, 9.218], [0.3, 8.209, 0.101], [6.291, 10.203, 6.803], [6.189, 7.681, 7.41], [2.278, 0.73, 10.094], [2.242, 6.662, 9.307], [8.114, 4.966, 6.228], [3.342, 6.751, 6.53], [0.419, 8.412, 4.517], [1.104, 0.896, 5.668], [5.033, 3.253, 4.164]], "H": [[8.98, 9.205, 1.201], [3.631, 10.015, 5.053], [3.874, 0.777, 1.348], [10.119, 0.977, 2.06], [5.288, 6.817, 3.214], [2.888, 9.549, 1.335], [2.634, 0.423, 3.341], [0.653, 7.862, 1.087], [1.176, 8.164, 3.761], [4.331, 8.157, 1.605], [3.67, 5.117, 9.2], [1.067, 8.907, 9.959], [6.2, 8.95, 3.695], [4.948, 10.014, 3.026], [7.155, 5.459, 0.204], [9.142, 7.443, 3.255], [5.488, 4.95, 9.084], [4.984, 5.614, 1.969], [4.605, 9.493, 0.134], [4.898, 7.147, 0.289], [2.822, 6.489, 2.086], [0.833, 8.19, 5.502], [4.63, 8.321, 9.025], [8.45, 4.046, 10.047], [0.629, 1.799, 0.628], [4.024, 8.264, 4.104], [2.739, 7.196, 10.121], [0.567, 9.574, 2.093]], "Si": [[2.939, 5.353, 3.03], [9.202, 2.646, 4.231], [0.93, 2.723, 5.392], [0.063, 0.055, 4.335], [8.061, 0.435, 6.361], [2.738, 0.24, 6.155], [7.518, 0.954, 0.841], [5.354, 1.701, 6.522], [8.835, 0.036, 9.231], [7.658, 7.797, 10.068], [0.43, 6.633, 9.398], [5.089, 6.212, 7.067], [1.953, 2.696, 2.91], [6.28, 10.207, 8.782], [3.831, 2.803, 8.287], [1.498, 5.154, 4.801], [2.294, 4.271, 7.584], [7.541, 5.32, 7.968], [9.997, 5.241, 6.396], [9.574, 2.793, 8.074], [8.891, 7.809, 7.075], [6.922, 1.149, 3.765], [7.649, 3.237, 5.728], [2.032, 7.461, 7.615], [4.543, 7.775, 5.403], [4.301, 4.873, 4.804], [7.332, 6.026, 4.91], [7.017, 2.647, 8.547], [0.563, 0.156, 7.35], [3.215, 0.022, 8.624]]}}, "run_times": ["melt and quenches on learned NEPs in LAMMPS, and an anneal on PET-MAD-S 1.6, 6 runs (116 to 124 atoms): 7,517 to 8,148 s each on 4 vCPUs (AMD EPYC).", "r²SCAN+rVV10 relaxation in VASP, 6 runs (116 to 124 atoms): 364 to 1,250 s each on 16 vCPUs (AMD EPYC, Intel Xeon).", "r²SCAN response to a field in VASP (118 atoms): 784 s on 16 vCPUs (AMD EPYC).", "r²SCAN+rVV10 force constants in VASP (118 atoms): 887 s on 16 vCPUs (AMD EPYC).", "r²SCAN+rVV10 elastic constants in VASP, 6 runs (116 to 124 atoms): 775 to 1,380 s each on 16 vCPUs (AMD EPYC, Intel Xeon).", "HSE06 levels in VASP, 4 runs (118 to 124 atoms): 78 to 185 s each on 16 vCPUs (AMD EPYC).", "r²SCAN optical spectrum in VASP, 4 runs (118 to 124 atoms): 291 to 917 s each on 16 vCPUs (AMD EPYC).", "r²SCAN response to a field in VASP, with no result, 3 runs: 64 to 91 s each on 16 vCPUs (AMD EPYC, Intel Xeon)."]}